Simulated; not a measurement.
{"formula": "Mg4PdCu", "space_group": "I422", "property": "electric field gradients and quadrupole couplings", "method": {"name": "r²SCAN", "program": "our DFT code", "known_error": "In our tests on 74 crystals, 83 quadrupole couplings of various elements lay typically 10% from the measured ones, and within 25% four times in five, though small ones can be far off."}, "notes": ["The gradients are for atoms at rest. Vzz is the tensor's principal value of largest size. A coupling is the size of eQVzz/h, for the isotope's tabulated quadrupole moment Q (Stone, IAEA, INDC(NDS)-0833, 2021).", "The gradient at Pd is what is left of large parts that cancel. In our repeats of gradients over 0.3 × 10²¹ V/m² that passed our other checks, our DFT code's and VASP's sizes differed by over a quarter at 3 of 36 sites of Pd and 12 of 55 of Pt."], "caution": "Some of these results are doubtful; see the notes after them.", "values": {"sites": {"Mg": {"Vzz_1e21_V_per_m2": -1.72, "asymmetry": 0.64, "isotope": "25Mg", "quadrupole_coupling_size_MHz": 8.3, "highest_NQR_line_MHz": 2.33}, "Pd": {"Vzz_1e21_V_per_m2": -9.05, "asymmetry": 0.0, "isotope": "105Pd", "quadrupole_coupling_size_MHz": 144, "highest_NQR_line_MHz": 43.3}, "Cu": {"Vzz_1e21_V_per_m2": -6.32, "asymmetry": 0.0, "Vzz_axis": "along c (towards a neighbouring Pd)", "isotope": "63Cu", "quadrupole_coupling_size_MHz": 33.6, "highest_NQR_line_MHz": 16.8}}}, "structure": {"cell": {"a": 6.387, "c": 5.377}, "sites": [["Mg", "8j", 0.1715, 0.6715, 0.25], ["Pd", "2a", 0, 0, 0], ["Cu", "2b", 0, 0, 0.5]], "relaxed_in": "r²SCAN", "starting_structure": "a calculated one from the Alexandria database"}, "ground_state": {"method": "r²SCAN", "program": "our DFT code", "energy_above_hull_meV_per_atom": 8, "magnetic_order": "none"}, "notes_on_the_results": {"notes": ["By Löwdin's projections, Cu's d orbitals hold 9.86 electrons, and dxy + dx²−y² − (dxz + dyz)/2 − dz² is +0.03, with z along the axis of Vzz. These counts move charge from anions to cations, so they compare only between sites with like neighbours, and to about 0.03 electron. A positive imbalance makes Vzz more positive, but uneven p orbitals, which aren't counted, often outweigh it.", "At Mg and Pd, a coarser mesh of k-points may change the gradient by up to a quarter, or by 0.04 × 10²¹ V/m² where it is small."]}, "run_times": {"this_property": ["Our DFT code, r²SCAN single point with electric field gradients (6 atoms, 16×16×16 k-mesh): 19 s on 16 vCPUs (AMD EPYC).", "Our DFT code, r²SCAN single point with electric field gradients (6 atoms, 12×12×12 k-mesh): 25 s on 4 vCPUs (AMD EPYC).", "Our DFT code, r²SCAN single point (6 atoms, 768 k-points): 22 s on 4 vCPUs (AMD EPYC).", "Together these used 8.2 vCPU-minutes."]}}